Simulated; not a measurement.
{"film": "amorphous In–Ga oxide (In:Ga = 1:1)", "defect": "one F in place of an O", "series": "F atoms in place of O in amorphous In–Ga oxide (In:Ga = 1:1), from site to site", "method": "Plane-wave PAW DFT in our DFT code, at the one k-point (¼, ¼, ¼) and at the film's own fixed lattice. r²SCAN found the structures, with the middle of a smooth cutoff at 330 eV in the searches and then at 540 eV. HSE06, DD-PBE0 and HISS are single points at those structures, at 510 eV. DD-PBE0 has 1/ε∞ = 0.275 of exact exchange, by the film's calculated ε∞, and HISS is a double range-separated hybrid. An even number of electrons was relaxed without spin, and then tested for a lower magnetic state in r²SCAN, but not in the hybrids. \"HSE06, relaxed\" is no single point, but has each structure converged again in HSE06. At each charge DFT relaxed starting structures about the site. Where a first round of those gave a form of the wanted sort, with an even number of electrons, a learned potential proposed more. The lowest form of that sort was taken, which needn't be the lowest in the cell. Where hops were searched, it then settled, step by step, into any lower minimum that it reaches with its charge kept, either over less than 0.2 eV or, if that minimum is no hop away, by a way no higher than its lowest hop. The film wasn't annealed about it. At +1 it's the ion F⁻ at the chosen O's site, or within 2.5 Å of it. At −1, r²SCAN searched for a form that traps two further electrons on metals, of which one lies within 4.2 Å of that site or of the ion. Where there is none, or the level (+1/−1) lies over the conduction edge, it's a shallow donor as far as this search shows, and any such trap is at most metastable. Its starts had the ion at or beside its site, so that form and level are for an ion that has had no time to diffuse away. Parting into a neutral vacancy and a distant ion is often lower, and is estimated apart, where both were calculated. That adds the vacancy's formation energy to that of the added ion that is its cell's lowest in r²SCAN, with no interaction or barrier. Charge 0 wasn't searched, since all three traps of one electron that we tested gave it to the band in a larger cell. A formation energy has the Fermi level at the same method's conduction edge, counts F from ½F₂ and O from ½O₂ at rest, and has Kumagai and Oba's correction for a charge's images. A level (q/q′) is the Fermi level at which those charges' lowest forms tie. Unless they say otherwise, levels are counted from the same method's conduction edge in the perfect cell, with its atoms at rest, so a positive one is in the band. The valence edge is that cell's highest filled level, and a level under it means that the holes would rather be in the band. Two charges' forms may lie at different places, and what is calculated from both then includes the energy of that move. The edges are from a 2×2×2 mesh through Γ. Electrons that spread over more than a quarter of the atoms are the band's, and give no value. Atoms' charges and spins, lengths and harmonic wavenumbers are r²SCAN's, the last with all but the defect's own atoms held. A free energy adds the ideal gases, those atoms' modes and an O₂'s spin states, less the chosen O's three modes for each O of the film that those atoms include or replace, and no other change in the film's vibrations or edges. To see whether the glass itself had relaxed, each of r²SCAN's forms was undone and relaxed, which can miss a gain. A form one hop away wasn't, and may include one. It's the end of a hop that was recorded, and others may end lower. In, Ga and Zn count as bonded to O, F or N within 2.65, 2.35 and 2.5 Å, and to Cl within 0.35 more. Two anions are bonded within 2.1 Å, or 2.3 with Cl. A metal's count of O leaves out an added O₂. Its bond to O is broken or made if it passes that length by 0.15 Å on both sides. Coordinates are in Å from the middle of the defect's anions, or from the O that has most of a lone hole, as are a form's distances to the chosen site and to other forms. The film's change leaves out any atom that is added or taken out, with its bonds.", "film's_making": "The film is modelled by 8 cubic, periodic and stoichiometric cells of 180 atoms, with no surface and no hydrogen of their own. A learned potential cooled each from a melt, at 10 K/ps from 1,900 to 700 K, at no pressure. r²SCAN relaxed the cells to zero pressure, though a cube keeps a shear stress of about 1 GPa, and aged them: it put a vacancy (neutral, and +2) or a proton at each O, or a hydride beside each metal atom, relaxed, undid that and relaxed again, and kept any form that was over 0.04 eV lower with no O–O or metal–metal bond. A wider search can still find lower ones. A sputtered or ALD film isn't made so, and its structure may differ.", "known_errors": "At 30 sites of ten such defects in three compositions, r²SCAN's search was repeated with up to twice the starts and other random shakes. Of their 55 forms, 51 kept their energy within 0.05 eV. The other four differed by 0.3 to 0.5 eV (20 to 35% of r²SCAN's mean gap), two each way, so a search can miss a lower form. The two that fell were among the five traps beside F or Cl, so the level (+1/−1) may well be too high, there by 0.15 eV. In cells four times as large, relaxed again in r²SCAN at the lower cutoff and with no new search, 55 formation energies moved by 0.13 eV, and 39 levels by 0.12 (root mean squares; both about 9% of that gap). Those of charged added O, of two holes and of two trapped electrons moved by up to 0.5. At the same structures, 16 r²SCAN levels differed in VASP by 0.04 eV, and 47 formation energies by 0.08 (root mean squares; 3 and 6% of that gap). From each method's conduction edge, 27 two-electron levels of added O, and of N, F or Cl in an O's place, lay on average 0.60 eV higher in r²SCAN than in the RPA with G₀W₀'s edge, and 0.42 higher in HSE06 (20 and 14% of G₀W₀'s gap). DD-PBE0's and HISS's differed from the RPA's by 2 and 4% of it (root mean squares).", "lab_check": "No energy or level of this defect in an amorphous film was compared with a measurement, so those and their trends with composition are unchecked. In crystals, the enthalpies of making ZnF₂ and GaF₃ from their metals' oxides and F₂, with O₂ given off, were compared with measured ones, at 298 K and with r²SCAN's harmonic modes. HSE06's were 2.5% off (0.05 eV for each F; a root mean square), within our bar of 0.2 eV, r²SCAN's and DD-PBE0's 3%, and HISS's 6%. In crystalline In₂O₃ and ZnO, r²SCAN's search found no form that traps further electrons. That agrees with measured films of In₂O₃ and (Mg,Zn)O, in which F is a shallow donor, though most of their F gives no carrier. HSE06's gap of amorphous InGaZnO₄ is 21% under measured ones, and DD-PBE0's and HISS's are 8 to 9% over.", "cell": {"atoms": "In36 Ga36 O108", "side_Å": 13.2, "film's_density_g/cm³": 6.02}, "site": "cell 3, site 149 (InGa3), an O that was chosen at random, apart from its cell's others", "that_O_in_the_perfect_film": {"its_metals_(and_how_many_O_each_has)": "Ga at 1.89 Å (5 O), Ga at 1.92 Å (4 O), In at 2.16 Å (6 O), Ga at 2.20 Å (5 O)", "Bader_charge_e": -1.34, "electron's_potential_energy_over_the_mean_at_O_eV": -0.31, "atoms_within_3.5_Å_of_it_xyz": "O 0.00 0.00 0.00; Ga 0.97 -0.87 1.37; Ga -1.59 1.03 0.28; In 0.39 1.38 -1.61; Ga -0.32 -1.84 -1.16; O -0.12 -0.65 -2.55; O 0.81 -2.53 0.18; O -1.78 1.32 -1.53; O -0.82 2.35 1.29; O -0.45 -1.67 2.26; O 1.22 0.69 2.49; O 1.82 2.32 -0.15; Ga 0.99 2.31 1.59; O -1.91 -2.31 -0.34; O 2.81 -0.88 0.88; O -2.98 0.16 1.07"}, "cell's_gap_eV": {"r²SCAN": 1.75, "HSE06": 2.8, "DD-PBE0": 3.75, "HISS": 3.79, "HSE06, relaxed": 2.83}, "calculated_static_permittivity_in_the_correction": 12.9, "charges": [{"charge": "+1", "starting_structures": "22", "it_is": "a fluoride ion", "its_anions": [{"atom": "F", "its_metals_(and_how_many_O_each_has)": "Ga at 1.94 Å (4 O), In at 2.16 Å (5 O)", "Bader_charge_e": -0.81}], "from_the_chosen_site_Å": 0.19, "film's_change": {"furthest_move": "Ga by 0.77 Å", "move_over_0.5_Å": "1 Ga", "bonds_made": "1 Ga–O"}, "atoms_within_3.5_Å_xyz": "F 0.00 0.00 0.00; Ga 0.95 -1.06 1.31; In 0.27 1.32 -1.69; Ga -0.43 -2.08 -1.35; Ga -2.13 1.57 0.12; O 1.08 0.55 2.38; O 0.76 -2.56 -0.01; O -0.21 -0.74 -2.57; O -0.88 2.33 1.19; O -1.84 1.26 -1.64; Ga 0.91 2.18 1.48; O -0.56 -1.80 2.05; O 1.72 2.19 -0.27; O 2.75 -0.92 0.73; O -2.01 -2.43 -0.49; O -3.07 0.15 0.86; In -1.98 -0.52 2.78", "its_own_atoms'_wavenumbers_cm⁻¹": [466, 251, 220], "formation_energy_eV": {"r²SCAN": -1.09, "HSE06": -0.9, "DD-PBE0": -0.51, "HISS": -0.6, "HSE06, relaxed": -0.84}, "of_which_the_images'_correction_in_r²SCAN_eV": 0.11, "to_add_for_a_free_energy_eV": {"against": "1 bar of F₂ and 0.2 bar of O₂", "100 °C": -0.07, "250 °C": -0.1, "400 °C": -0.13}}, {"charge": "−1", "starting_structures": "41, of which 40 shared their charge with a band, or had no bond to hold it and 1 trapped their charge on other atoms", "no_form": "r²SCAN found none here, and the hybrids weren't tried."}], "levels_from_the_conduction_edge_eV": "None was found: in r²SCAN no form kept further electrons at the defect, though some trapped them further off, or with other bonds among the anions.", "formation_energy_of_this_site's_bare_vacancy,_before_any_settling_elsewhere,_by_charge_eV": {"+2": {"r²SCAN": 3.03, "HSE06": 3.09, "DD-PBE0": 3.92, "HISS": 4.06, "HSE06, relaxed": 3.17}, "0": {"r²SCAN": 3.59, "HSE06": 3.31, "DD-PBE0": 3.36, "HISS": 3.66, "HSE06, relaxed": 3.33}}, "energy_of_filling_it_from_½F₂,_with_electrons_at_the_conduction_edge_eV": {"from charge 0 to +1": {"r²SCAN": -4.68, "HSE06": -4.21, "DD-PBE0": -3.88, "HISS": -4.25, "HSE06, relaxed": -4.17}, "from charge +2 to +1": {"r²SCAN": -4.13, "HSE06": -3.99, "DD-PBE0": -4.44, "HISS": -4.65, "HSE06, relaxed": -4.02}}, "if_it_parts_into_that_vacancy_and_a_distant_ion": {"added_ions_compared_in_this_cell": 2, "formation_energy_of_the_lowest_at_−1_eV": {"r²SCAN": -3.28, "HSE06": -3.15, "DD-PBE0": -3.58, "HISS": -3.71, "HSE06, relaxed": -3.17}, "its_sum_with_the_neutral_vacancy's_eV": {"r²SCAN": 0.31, "HSE06": 0.17, "DD-PBE0": -0.22, "HISS": -0.06, "HSE06, relaxed": 0.16}, "level_(+1/−1)_with_that_sum,_from_the_conduction_edge_eV": {"r²SCAN": 0.7, "HSE06": 0.53, "DD-PBE0": 0.15, "HISS": 0.27, "HSE06, relaxed": 0.5}}, "note_on_the_runs": "A run of rough relaxations has up to four, with the time of all and the steps of the longest.", "run_times": ["rough r²SCAN relaxations of a search, in our DFT code, 19 runs (180 atoms): 115 to 2,359 s each on 4 vCPUs (AMD EPYC, Intel Xeon).", "relaxations with a learned potential, and not DFT (180 atoms): 6 s on one shared H100.", "r²SCAN relaxation and single point, in our DFT code (180 atoms): 269 s on 8 vCPUs (AMD EPYC).", "single points in HSE06, DD-PBE0, HISS, with the search for lower states, in our DFT code (180 atoms): 43 s on one H100.", "HSE06 relaxation and single point, in our DFT code (180 atoms): 23 s on one H100.", "r²SCAN force constants by finite differences, in our DFT code, 2 runs (180 atoms): 281 to 358 s each on 8 vCPUs (AMD EPYC, Intel Xeon).", "the molecule F₂ in each method, with its modes, in our DFT code (2 atoms): 213 s on 8 vCPUs (Intel Xeon).", "the molecule O₂ in each method, in our DFT code (2 atoms): 256 s on 8 vCPUs (AMD EPYC).", "rough r²SCAN relaxations of a search, in our DFT code (180 atoms): 62 s on 8 vCPUs (AMD EPYC).", "r²SCAN relaxation and single point, in our DFT code (180 atoms): 14 s on one H200.", "single points in HSE06, DD-PBE0, HISS, with the search for lower states, in our DFT code (180 atoms): 44 s on one H200.", "HSE06 relaxation and single point, in our DFT code (180 atoms): 23 s on one H200.", "single points in r²SCAN, HSE06, DD-PBE0, HISS, with the search for lower states, in our DFT code (180 atoms): 140 s on one H200.", "single points in HSE06, with the search for lower states, in our DFT code (180 atoms): 39 s on one H200."]}